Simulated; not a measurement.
{"formula": "Sr2RuGa6", "space_group": "P-3m1", "property": "relaxed structure and formation energy", "method": {"name": "r²SCAN", "program": "dft", "known_error": "On alloys and other crystals with few anions or none in our tests, it missed measured formation enthalpies by 0.05 eV per atom and volumes by 1.5% on average. Its competing phases and elements may have used any of our builds. Put on one zero, their energies agreed within 0.13 meV per atom in nine of ten, but about one magnetic run in fifty ended in another state."}, "notes": ["A learned potential took the relaxation's first steps, and DFT finished it. No distortion of lower symmetry was looked for, except any that an order of spins or orbitals brings, so the crystal may be unstable against one.", "The hull is built from a list of measured and predicted phases of these elements, in the same method. Most of those were relaxed by a learned potential and then loosely by DFT, which in a few left the potential's cell as it was.", "In our tests the cohesive energies of 22 transition metals missed by 0.4 eV per atom on average, and a compound carries its elements' errors in proportion.", "The states at the Fermi level are averaged over about 0.1 eV.", "The formation energy is relative to fcc Sr (ferromagnetic in r²SCAN, unlike the real metal; the moments lower that metal by about 8 meV per Sr atom), hcp Ru and α-Ga.", "Our list of phases has no other structure of this formula, so none was compared."], "values": {"formation_energy_eV_per_atom": -0.4, "energy_above_hull_meV_per_atom": 147, "cohesive_energy_eV_per_atom": 3.39, "band_gap_eV": 0.0, "states_at_fermi_level_per_eV_per_atom": 0.31, "unenhanced_sommerfeld_coefficient_mJ_per_K2_per_mol_of_atoms": 0.72, "density_g_per_cm3": 6.3, "volume_Å3_per_atom": 20.36, "magnetic_order": "none", "dimensions_of_bonding": 3, "is_polar": false, "nearest_neighbours_Å": {"Ru–Ga": 2.56, "Sr–Ga": 3.16}, "neighbours": {"Sr": "12 Ga (6 at 3.16, 3 at 3.32 and 3 at 3.49 Å) and 3 Ru at 3.60 Å", "Ru": "6 Ga at 2.56 Å and 6 Sr at 3.60 Å [icosahedron]", "Ga": "1 Ru at 2.56 Å, 6 Ga (2 at 2.68, 2 at 2.99 and 2 at 3.03 Å) and 4 Sr (2 at 3.16, 1 at 3.32 and 1 at 3.49 Å)"}, "shortest_distances_of_other_pairs_Å": {"Sr–Sr": 3.94}, "lowest_mixture_of_other_formulas": [{"formula": "SrGa2", "space_group": "P6/mmm", "share_of_atoms": 0.667, "formation_energy_eV_per_atom": -0.602, "structure_is_from": "the Materials Project"}, {"formula": "RuGa2", "space_group": "Fddd", "share_of_atoms": 0.333, "formation_energy_eV_per_atom": -0.439, "structure_is_from": "the Materials Project"}], "energy_above_that_mixture_meV_per_atom": 147}, "structure": {"cell": {"a": 6.019, "c": 5.84}, "sites": [["Sr", "2d", "1/3", "2/3", 0.1586], ["Ru", "1a", 0, 0, 0], ["Ga", "6i", 0.1655, 0.8345, 0.6753]], "relaxed_in": "r²SCAN", "before_relaxation": {"source": "a calculated one from the Alexandria database", "space_group": "P-3m1", "cell": {"a": 6.07, "c": 5.907}, "sites": [["Sr", "2d", "1/3", "2/3", 0.1586], ["Ru", "1a", 0, 0, 0], ["Ga", "6i", 0.1655, 0.8345, 0.6762]]}}, "notes_on_the_results": {"notes": ["No lower state came from starting with parallel or opposed spins."]}, "run_times": {"relaxation_and_ground_state": ["The learned potential PET-MAD, first guess at the structure, which DFT may not use (9 atoms): 9 s on 4 vCPUs (AMD EPYC).", "r²SCAN single point, 6 runs (9 atoms): from 11 s (180 k-points, light settings) to 23 s (576 k-points) on 4 vCPUs (Intel Xeon), summing to 94 s.", "r²SCAN single point, 3 runs (18 atoms, spin-polarised, light settings): from 11 s to 14 s (both of those: 108 k-points) on 16 vCPUs (Intel Xeon), summing to 36 s.", "r²SCAN relaxation (9 atoms, 180 k-points, 5 steps): 16 s on 4 vCPUs (Intel Xeon).", "r²SCAN single point with band energies (9 atoms, 336 k-points, bands at 177 k-points): 15 s on 16 vCPUs (Intel Xeon).", "Together these used 22 vCPU-minutes."]}}